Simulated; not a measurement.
{"film": "amorphous In–Zn oxide (In:Zn = 1:3)", "defect": "an oxygen vacancy", "method": "Plane-wave PAW DFT in VASP 6.6.1, with the potentials In_d, Ga_d_GW, Zn, O and H, at 450 eV, in a periodic amorphous cell of about 72 metal atoms, made self-consistent at the one k-point (¼, ¼, ¼). Each run begins with a rough one in PBEsol, which in a charged cell gives a BRMIX warning, as it starts from neutral atoms. Every run is a single point at a structure that r²SCAN relaxed in our DFT code, in a cell that a learned potential had quenched. A defect's structure is a minimum from a search about one site. It needn't be the lowest there, nor its charge the stable one. The cell has one defect for about 100 O, and a uniform background cancels any charge. Its O are matched to the perfect film's by the least movement, which also names any vacant site, and a distance from the defect is from the nearest of that site and its H. r²SCAN and LAK are meta-GGAs, and HSE06 is a screened hybrid. A quadrupole coupling, as NMR sees it, is C_Q = eQV_zz/h, where V_zz is the largest principal value in size of the electric field gradient at the nucleus, with the atoms at rest and no spin. η is that tensor's asymmetry, from 0 to 1, and near 1 the sign of C_Q means little. Q is 2.85783 for ²H, −25.58 for ¹⁷O, 772 for ¹¹⁵In, 107 for ⁷¹Ga and 122 for ⁶⁷Zn, in mb (Pyykkö, Mol. Phys. 116, 1328, 2018), the last good to 8%. The cores are frozen, so their polarisation is left out. The atoms described are any H, any hydroxyl's O, the nearest metal to any H on metal and, where electrons are trapped, the nearby metal or pair of metals whose spheres gain most s electrons in r²SCAN. Beside an H, those must also match the metals that hold the electrons in our DFT code. If that leaves no O or no metal, the most changed one is added, which is that within 4 Å whose 1s level the defect moves most, up or down. In, Ga and Zn count as bonded to O within 2.65, 2.35 and 2.5 Å, and to H within 2.45, 2.2 and 2.25, and H to O within 1.3.", "film's_making": "The film is modelled by 7 cubic, periodic and stoichiometric cells of 153 atoms, with no surface and no hydrogen of their own. A learned potential cooled each from a melt, at 30 K/ps from 1,900 to 700 K, at no pressure. Most compositions were cooled more slowly, but those like this one then tend to crystallise. 3 more of this film's cells were dropped for beginning to crystallise. r²SCAN relaxed the cells to zero pressure, though a cube keeps a shear stress of about 1 GPa, and aged them: it put a vacancy (neutral, and +2) or a proton at each O, or a hydride beside each metal atom, relaxed, undid that and relaxed again, and kept any form that was over 0.04 eV lower with no O–O or metal–metal bond. A wider search can still find lower ones. A sputtered or ALD film isn't made so, and its structure may differ.", "known_errors": "Against PySCF's r²SCAN with all electrons in 11 small molecules, the gradients at In, Ga and Zn were on average 10 to 12% too small with the usual potentials, and 2 to 4% with semicore ones, which free the next s and p shells. With either they were about 4% too small at O, and 3% too large at H. In four cells of amorphous InGaZnO₄, semicore potentials raised In's by 10%, Ga's by 9% and Zn's by 4%. No value here is corrected for that. In five defects' cells with the usual potentials, a cutoff of 600 eV or four k-points moved an element's in r²SCAN by under 1% on average. No larger cell was tried, and no second code has repeated a film.", "lab_check": "Against seven measured couplings of Zn, Ga and O in crystalline oxides and hydroxides, r²SCAN's median miss was 20%, which misses our bar of 15%, LAK's 20% and HSE06's 18%. r²SCAN's were 20 to 26% too small at three Ga, 43% at the one Zn, and up to 17% too large at three O. With semicore potentials, which we tried afterwards, its median miss was 18%. We found none at In or H, or in a film.", "series": "Quadrupole couplings: oxygen vacancies in amorphous In–Zn oxide (In:Zn = 1:3)", "cell": {"name": "cell 7, site 129", "atoms_with_no_defect": "In18 Zn54 O81", "side_Å": 12.42, "film's_density_g/cm³": 6.03}, "charge": "0", "metals_about_the_vacant_site_in_the_perfect_film": "InZn3", "atoms_within_4_Å_of_the_defect_or_described_below,_by_their_numbers_in_this_cell,_xyz_in_Å": "the vacant site: 0.00 0.00 0.00; Zn 57: -0.30 0.19 1.51; Zn 32: -1.16 -1.21 -0.57; Zn 36: 1.39 -1.08 -0.30; In 8: -0.43 2.51 -0.29; O 117: 0.46 2.11 1.66; O 95: 1.96 -0.33 -2.11; O 89: 0.79 -0.95 2.75; O 126: -0.47 1.88 -2.32; O 141: -0.80 -1.34 -2.62; Zn 59: 0.29 0.14 -3.05; O 91: -2.39 1.96 0.17; O 151: 3.15 -0.18 0.28; O 116: -3.07 -0.74 -0.45; O 142: 1.78 2.60 -0.89; O 110: -1.71 0.93 2.78; O 79: 1.74 -2.82 0.72; Zn 64: 2.99 1.12 -1.18; O 144: -0.95 -3.20 -0.68; In 7: 2.92 -1.04 2.21", "about_this_form": ["In r²SCAN this form's highest filled level lies 0.3 to 0.7 eV under the conduction edge. ", "The perfect film here is a lower form of the cell, to which the search for this defect led."], "nuclei": [{"nucleus": "¹⁷O of atom 117", "is": "the most changed O within 4 Å", "neighbours_(and_how_many_O_each_metal_has)": "Zn at 2.06 Å (3 O), In at 2.12 Å (5 O), In at 2.17 Å (5 O), In at 2.33 Å (6 O)", "from_the_defect_Å": 2.72, "in_the_perfect_film": "Zn at 2.09 Å (4 O), In at 2.17 Å (6 O), In at 2.26 Å (6 O), In at 2.27 Å (6 O), Zn at 2.34 Å (4 O)", "moved_from_there_Å": 0.37, "in_the_perfect_film_in_r²SCAN": {"C_Q_MHz": -1.48, "η": 0.95}, "C_Q_MHz": {"r²SCAN": -3.73, "LAK": -3.55, "HSE06": -3.98}, "η": {"r²SCAN": 0.42, "LAK": 0.45, "HSE06": 0.4}}, {"nucleus": "⁶⁷Zn of atom 32", "is": "a metal with a share of the trapped electrons", "neighbours": "O at 1.97, 2.00 and 2.09 Å; nearest metal Zn at 2.57 Å", "from_the_defect_Å": 1.78, "in_the_perfect_film": "O at 1.93, 1.97, 1.97 and 2.04 Å; nearest metal Zn at 2.91 Å", "moved_from_there_Å": 0.21, "s_electrons_gained_in_r²SCAN": 0.05, "in_the_perfect_film_in_r²SCAN": {"C_Q_MHz": 17.4, "η": 0.33}, "C_Q_MHz": {"r²SCAN": 12.7, "LAK": 13.7, "HSE06": 13.9}, "η": {"r²SCAN": 0.43, "LAK": 0.27, "HSE06": 0.26}}], "other_atoms_within_4_Å": {"columns": "the atom (and its neighbours), its distance from the defect in Å, C_Q in MHz in the perfect film in r²SCAN, the same here in r²SCAN, LAK and HSE06, and η here in r²SCAN", "rows": ["Zn 57 (3 O, was 4 O) 1.55 26.0 13.0 13.8 13.9 0.86", "Zn 36 (3 O, was 4 O) 1.78 19.7 20.7 21.3 21.1 0.42", "In 8 (5 O, was 6 O) 2.57 113 147 148 156 0.12", "O 95 (Zn4) 2.90 -1.04 0.91 0.89 0.90 0.64", "O 89 (In2Zn2) 3.01 1.60 1.26 -1.29 1.35 0.99", "O 126 (InZn3) 3.02 -2.08 2.63 2.47 2.71 0.74", "O 141 (Zn4) 3.05 -2.50 -2.26 -2.10 -2.35 0.64", "Zn 59 (4 O) 3.07 23.2 24.1 24.4 24.7 0.90", "O 91 (In2Zn) 3.10 6.27 6.17 5.82 6.44 0.81", "O 151 (InZn3) 3.16 3.44 4.05 3.83 4.24 0.65", "O 116 (In2Zn2) 3.19 -1.96 -1.95 -1.87 -2.04 0.55", "O 142 (In2Zn2, was In3Zn) 3.28 -1.62 -2.73 -2.58 -2.83 0.90", "O 110 (InZn3) 3.39 -3.28 -3.64 -3.51 -3.84 0.24", "O 79 (In2Zn3) 3.40 -2.49 -1.83 -1.77 -1.82 0.53", "Zn 64 (4 O) 3.40 13.9 -12.7 -12.9 -13.1 0.56", "O 144 (Zn4) 3.41 -2.24 -2.09 -2.06 -2.13 0.41", "In 7 (6 O) 3.81 228 198 195 206 0.44"]}, "run_times": ["r²SCAN ground state, with core levels and field gradients, in VASP, 2 runs (152 to 153 atoms): 467 to 478 s each on 16 vCPUs (AMD EPYC, Intel Xeon).", "LAK ground state, with core levels and field gradients, in VASP (152 atoms): 537 s on 16 vCPUs (Intel Xeon).", "HSE06 ground state, with core levels and field gradients, in VASP (152 atoms): 3,005 s on 16 vCPUs (AMD EPYC)."]}